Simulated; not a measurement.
{"formula": "MnPdCu6", "space_group": "P-6m2", "property": "magnetic ground state among collinear orders", "method": {"name": "r²SCAN", "program": "dft", "known_error": "On metals of V to Ni other than oxides and halides in our tests, it told rightly whether a magnet has a net moment or is an antiferromagnet in 82 of 96, made strong magnets' net moments 14% too large on average, and gave moments to 13 of 22 that have no magnetic order. Its competing phases and elements may have used any of our builds. Put on one zero, their energies agreed within 0.13 meV per atom in nine of ten, but about one magnetic run in fifty ended in another state."}, "notes": ["The moments are spins alone, and a site's is that within a sphere whose radius is about 0.4 of its atom's shortest bond.", "A label such as Cu1 counts that element's sites, in the structure's order.", "Moments that are too large can reverse the polarisation's sign, as they do in iron.", "In our tests r²SCAN made most magnetic metals' net moments too large, a few by over half. A weak moment can be several times too large, and even a large one may not be real."], "caution": "Some of these results are doubtful; see the notes after them.", "values": {"magnetic_order": "ferromagnetic", "kind_of_order_is_decided_in_this_method": false, "net_moment_μB_per_formula_unit": 4.35, "magnetisation_T": 0.51, "site_moments_μB": {"Mn": 3.99, "Cu1": 0.05, "Cu2": 0.05}, "spin_polarisation_at_fermi_level_percent": -31, "list_of_orders": [{"order": "spins opposed in none of the Mn–Mn pairs at 4.22 Å and 2/3 at 5.21 Å", "energy_meV_per_magnetic_atom": -10.0}, {"order": "parallel spins", "energy_meV_per_magnetic_atom": 0}, {"order": "spins opposed in all of the Mn–Mn pairs at 4.22 Å and 2/3 at 5.21 Å", "energy_meV_per_magnetic_atom": 13.8}, {"order": "spins opposed in all of the Mn–Mn pairs at 4.22 Å and none at 5.21 Å", "energy_meV_per_magnetic_atom": 15.0}]}, "structure": {"cell": {"a": 5.209, "c": 4.216}, "sites": [["Mn", "1a", 0, 0, 0], ["Pd", "1d", "1/3", "2/3", 0.5], ["Cu", "3j", 0.5035, 0.4965, 0], ["Cu", "3k", 0.8301, 0.1699, 0.5]], "relaxed_in": "r²SCAN", "starting_structure": "a calculated one from the Alexandria database"}, "ground_state": {"method": "r²SCAN", "program": "dft", "energy_above_hull_meV_per_atom": 97}, "notes_on_the_results": {"notes": ["By their coarse meshes of k-points, the list's energies can be several meV off.", "The polarisation is averaged over about 0.1 eV, and is negative since it favours the minority spin.", "The magnetic order is undecided, since the lowest states are too close to rank with confidence. One of them has opposed spins and no net moment, and the values are for another.", "This is the lowest state found from four collinear starts. The list's distances and energies, per Mn, are from rougher runs with fewer k-points, on the structure relaxed from parallel spins. With the full k-points, and relaxed only where that promised a gain, the best other state lies 0.7 meV per Mn higher.", "By our own fit to the orders' energies, the couplings compete. So a non-collinear order, which this search leaves out, is likely to be lower."]}}